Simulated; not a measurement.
{"formula": "HfZr3Ru4", "space_group": "R-3m", "property": "Mössbauer parameters", "of": {"nucleus": "99Ru"}, "method": {"name": "r²SCAN", "program": "dft", "known_error": "In our tests its isomer shifts missed 11 measured ones by 0.06 mm/s on average, of a range of 1.9."}, "notes": ["The parameters are for atoms at rest. Velocities are for the γ ray of 89.4 keV. The coupling is eQVzz, for the excited level's tabulated quadrupole moment Q of +231 mb (Stone, IAEA, INDC(NDS)-0833, 2021). A site's number counts its element's sites in the structure's order.", "The isomer shift is against Ru metal, from the density at the nucleus by a straight line that is fitted to the measured shifts of 11 sites. Four of those are complex ions, which we calculated in salts of our own choice. We haven't compared this nucleus's calculated couplings with measured ones.", "Spin–orbit coupling is left out, which can move the gradients at and beside Hf. In our tests it moved some heavy elements' by next to nothing, and Bi's in Bi₂Se₃ by over half."], "values": {"sites": {"Ru1": {"isomer_shift_mm_per_s": -0.06, "quadrupole_coupling_mm_per_s": -0.03, "Vzz_1e21_V_per_m2": -0.43, "asymmetry": 0, "Vzz_axis": "along c (along its bonds to Hf and Zr)"}, "Ru2": {"isomer_shift_mm_per_s": -0.07, "quadrupole_coupling_mm_per_s": 0.03, "Vzz_1e21_V_per_m2": 0.45, "asymmetry": 0, "Vzz_axis": "along c (towards a neighbouring Zr)"}}, "mean_isomer_shift_mm_per_s": -0.06}, "structure": {"cell": {"a": 4.599, "c": 22.531}, "sites": [["Hf", "3a", 0, 0, 0], ["Zr", "3b", 0, 0, 0.5], ["Zr", "6c", 0, 0, 0.2505], ["Ru", "6c", 0, 0, 0.1246], ["Ru", "6c", 0, 0, 0.3746]], "relaxed_in": "r²SCAN", "starting_structure": "a guess, made by putting other elements into another crystal's structure, and relaxing or resizing it with learned potentials"}, "ground_state": {"method": "r²SCAN", "program": "dft", "energy_above_hull_meV_per_atom": 0, "magnetic_order": "none"}, "notes_on_the_results": {"notes": ["By Löwdin's projections, Ru1's d orbitals hold 7.43 electrons, and dxy + dx²−y² − (dxz + dyz)/2 − dz² is 0.00, with z along the axis of Vzz; Ru2's d orbitals hold 7.43 electrons, and dxy + dx²−y² − (dxz + dyz)/2 − dz² is 0.00, with z along the axis of Vzz. These counts move charge from anions to cations, so they compare only between sites with like neighbours, and to about 0.03 electron. A positive imbalance makes Vzz more positive, but uneven p orbitals, which aren't counted, often outweigh it."]}, "run_times": {"this_property": ["r²SCAN single point with electric field gradients (8 atoms, 2,916 k-points): 15 s on 16 vCPUs (AMD EPYC).", "r²SCAN single point with electric field gradients (8 atoms, 1,372 k-points): 26 s on 4 vCPUs (AMD EPYC).", "r²SCAN single point (8 atoms, 864 k-points): 28 s on 4 vCPUs (AMD EPYC).", "Together these used 7.6 vCPU-minutes."]}}